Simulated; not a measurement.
{"formula": "VPt2", "space_group": "Immm", "property": "relaxed structure and ground state", "method": {"name": "AM05", "program": "VASP 6.6.1", "in_general": "The crystal is relaxed with density functional theory in VASP, a plane-wave PAW code, using AM05, a GGA functional, with spin. DFT starts from a learned potential's guess (PET-MAD or PET-OMat) where that lies near the starting structure, and from the starting structure too where the guess goes far. A few collinear magnetic orders are tried wherever a moment survives, and the relaxation keeps the starting symmetry unless such an order lowers it. All this is at 0 K, for perfectly ordered crystals, without zero-point energy, spin–orbit coupling, a Hubbard U or long-range dispersion forces. VASP gives the energies, forces and stresses, and our own optimiser moves the atoms and the cell, with the stress corrected for the finite cutoff."}, "structure": {"cell": {"a": 2.705, "b": 3.773, "c": 8.282}, "sites": [["V", "2a", 0, 0, 0], ["Pt", "4i", 0, 0, 0.3391]], "relaxed_in": "AM05", "starting_structure": "a measured one from the Crystallography Open Database", "before_relaxation": {"space_group": "Immm", "cell": {"a": 2.73, "b": 3.8, "c": 8.323}, "sites": [["V", "2a", 0, 0, 0], ["Pt", "4i", 0, 0, 0.341]]}}, "values": {"volume_Å3_per_atom": 14.09, "density_g_per_cm3": 17.33, "formation_energy_eV_per_atom": -0.572, "band_gap_eV": 0.0, "magnetic_order": "none"}, "measured": ["Measured at an unlisted temperature: a = 2.730 Å, b = 3.800 Å and c = 8.323 Å (Giessen and Grant, Journal of the Less-Common Metals 8, 114, 1965; COD 1538092). The relaxed volume is 2.1% smaller. In the measured cell, the relaxed fractional coordinates put every atom within 0.02 Å of its measured place."], "notes_on_the_results": {"notes": ["Relaxed VPt₂: space group Immm, 3 atoms in the primitive cell, 14.09 Å³ per atom, 17.33 g/cm³", "Neighbours: V has 10 Pt (8 at 2.68 and 2 at 2.81 Å) and 2 V at 2.70 Å [cuboctahedron]. Pt has 7 Pt (1 at 2.66, 2 at 2.70 and 4 at 2.75 Å) and 5 V (4 at 2.68 and 1 at 2.81 Å) [cuboctahedron].", "Formation energy: −0.572 eV per atom, from bcc V (space group Im-3m) and fcc Pt (space group Fm-3m).", "Magnetism: no moments. No lower state came from starting with parallel or opposed spins.", "Band gap (AM05): none, so it is a metal. The density of states at the Fermi level, averaged over about 0.1 eV, is 0.67 per eV per atom."]}, "run_times": {"this_calculation": ["VASP, AM05 single point, 9 runs (light settings): from 15 s (3 atoms, 576 k-points) to 1.7 min (6 atoms, 288 k-points, spin-polarised) on 16 vCPUs, summing to 5.7 min.", "The learned potential PET-OMat, finite-difference Hessian to precondition DFT's relaxation, 2 runs (3 atoms): 12 to 13 s each on 4 vCPUs (AMD EPYC).", "VASP, AM05 relaxation, 2 runs (3 atoms): 67 s (480 k-points, 4 steps) and 2.3 min (2,560 k-points, 3 steps) on 16 vCPUs (AMD EPYC).", "VASP, AM05 single point with band energies (3 atoms, 1,125 k-points, bands at 408 k-points): 49 s on 16 vCPUs (AMD EPYC).", "Together these used 2.7 vCPU-hours."]}}